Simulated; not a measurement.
{"material": "AuZn₃", "family": "compounds of solder joints and wire bonds", "design": {"compound": "AuZn3", "pad": "Au", "solder": "Zn"}, "formula": "AuZn3", "started_from": "a measured structure of the plain compound (Zeitschrift für Metallkunde 49, 234, 1958; Crystallography Open Database 1510324)", "space_group_of_that_start": "Pm-3n", "method": "r²SCAN, at 0 K, with the cell and atoms relaxed and without spin–orbit coupling", "check_against_measurements": {"summary": "For plain compounds the change of volume passed its check against diffraction, where differences between two missed by 1.6 percentage points (root mean square, 106 crystals), or 2.1 for those of Fe and Co (19). Differences in the heat missed calorimetry's by 11 kJ for each mole of atoms on 44 crystals, and by 9 on 8 of Fe and Co. Young's modulus was compared with measurements on 15, one of them calculated in another structure, while Fe₃Al, tried later, gave no value. The energy above rivals is unchecked.", "properties": {"change of volume": {"bar": "met", "least_change_taken_as_resolved": "2.2 percentage points"}, "heat of reaction": {"bar": "missed, with an error in a change of 11 kJ for each mole of atoms, against a bar of 8 and 27 for predicting no change", "least_change_taken_as_resolved": "11.1 kJ/mol of atoms"}, "Young's modulus": {"bar": "missed, with an error in a ratio of a factor of 1.33, against a bar of 1.22 and 1.58 for predicting no change", "least_change_taken_as_resolved": "34%"}}}, "warnings": "The compound is in the lowest of the ordered structures that were tried, which isn't always the one that is known, and it may form only when hot or under pressure. Most measured compounds of Cu, Ni, Fe and Co give out more heat than is calculated, so a positive heat needn't mean that one doesn't form. The rivals are the elements and a list of binary compounds, calculated in the same way, with no solid solutions or ternary compounds. Phonons aren't tested.", "volume_change_on_forming_from_the_solid_elements_percent": -0.62, "heat_of_formation_kJ_per_mole_of_atoms": -17.32, "energy_above_its_rivals_kJ_per_mole_of_atoms": -5.79, "rivals_lowest_mixture_by_shares_of_the_atoms": {"Zn": 0.35, "Au5Zn8": 0.65}, "largest_move_of_an_atom_on_relaxing_angstrom": 0.01, "largest_strain_of_the_cells_shape_percent": 0.0, "passes_the_test_of_stability": true, "test_of_stability": "On relaxing, no atom moves by over 0.6 Å and the cell's shape strains by at most 12%. The crystal also lies at most 5 kJ for each mole of atoms above its rivals, or, if the compound without additives already lies above its own rivals, at most 5 kJ more than that.", "volume_cubic_angstrom_per_atom": 15.113, "density_g_per_cm3": 10.798, "structure_before_relaxing": {"cell_angstrom": [[7.903, 0.0, 0.0], [0.0, 7.903, 0.0], [0.0, 0.0, 7.903]], "symbols": ["Au", "Au", "Au", "Au", "Au", "Au", "Au", "Au", "Zn", "Zn", "Zn", "Zn", "Zn", "Zn", "Zn", "Zn", "Zn", "Zn", "Zn", "Zn", "Zn", "Zn", "Zn", "Zn", "Zn", "Zn", "Zn", "Zn", "Zn", "Zn", "Zn", "Zn"], "fractional_positions": [[0.0, 0.0, 0.0], [0.5, 0.5, 0.5], [0.25, 0.0, 0.5], [0.75, 0.0, 0.5], [0.5, 0.75, 0.0], [0.5, 0.25, 0.0], [0.0, 0.5, 0.75], [0.0, 0.5, 0.25], [0.0, 0.165, 0.3], [0.0, 0.835, 0.7], [0.335, 0.5, 0.8], [0.665, 0.5, 0.2], [0.0, 0.835, 0.3], [0.0, 0.165, 0.7], [0.665, 0.5, 0.8], [0.335, 0.5, 0.2], [0.3, 0.0, 0.165], [0.7, 0.0, 0.835], [0.8, 0.335, 0.5], [0.2, 0.665, 0.5], [0.3, 0.0, 0.835], [0.7, 0.0, 0.165], [0.8, 0.665, 0.5], [0.2, 0.335, 0.5], [0.165, 0.3, 0.0], [0.835, 0.7, 0.0], [0.5, 0.8, 0.335], [0.5, 0.2, 0.665], [0.835, 0.3, 0.0], [0.165, 0.7, 0.0], [0.5, 0.8, 0.665], [0.5, 0.2, 0.335]]}, "structure_after_relaxing": {"cell_angstrom": [[7.8493, 0.0, -0.0], [-0.0, 7.8493, 0.0], [0.0, 0.0, 7.8493]], "symbols": ["Au", "Au", "Au", "Au", "Au", "Au", "Au", "Au", "Zn", "Zn", "Zn", "Zn", "Zn", "Zn", "Zn", "Zn", "Zn", "Zn", "Zn", "Zn", "Zn", "Zn", "Zn", "Zn", "Zn", "Zn", "Zn", "Zn", "Zn", "Zn", "Zn", "Zn"], "fractional_positions": [[0.0, 0.0, 0.0], [0.5, 0.5, 0.5], [0.25, 0.0, 0.5], [0.75, 0.0, 0.5], [0.5, 0.75, -0.0], [0.5, 0.25, -0.0], [-0.0, 0.5, 0.75], [-0.0, 0.5, 0.25], [-0.0, 0.16372, 0.30001], [-0.0, 0.83628, 0.69999], [0.33628, 0.5, 0.80001], [0.66372, 0.5, 0.19999], [-0.0, 0.83628, 0.30001], [-0.0, 0.16372, 0.69999], [0.66372, 0.5, 0.80001], [0.33628, 0.5, 0.19999], [0.30001, 0.0, 0.16372], [0.69999, 0.0, 0.83628], [0.80001, 0.33628, 0.5], [0.19999, 0.66372, 0.5], [0.30001, 0.0, 0.83628], [0.69999, 0.0, 0.16372], [0.80001, 0.66372, 0.5], [0.19999, 0.33628, 0.5], [0.16372, 0.30001, 0.0], [0.83628, 0.69999, 0.0], [0.5, 0.80001, 0.33628], [0.5, 0.19999, 0.66372], [0.83628, 0.30001, -0.0], [0.16372, 0.69999, 0.0], [0.5, 0.80001, 0.66372], [0.5, 0.19999, 0.33628]]}, "hill_moduli_GPa": {"young": 88.1, "bulk": 116.7, "shear": 32.1}, "elastic_constants_in_the_relaxed_structures_axes_GPa": [[148.0, 101.0, 101.0, -0.0, 0.0, -0.0], [101.0, 148.0, 101.0, -0.0, 0.0, -0.0], [101.0, 101.0, 148.0, -0.0, 0.0, -0.0], [-0.0, -0.0, -0.0, 39.5, -0.0, -0.0], [0.0, 0.0, 0.0, -0.0, 39.5, -0.0], [-0.0, -0.0, -0.0, -0.0, -0.0, 39.5]], "elasticity": "Voigt order xx, yy, zz, yz, xz, xy, with engineering shears, from stresses under strains of about 1% with the atoms relaxed. The moduli are Hill's means for random grains.", "run_times": ["r²SCAN relaxation of the cell, 2 runs (32 atoms): 55 to 56 s each on 16 vCPUs (AMD EPYC).", "r²SCAN relaxation in a strained cell, 3 runs (32 atoms): 130 to 332 s each on 16 vCPUs (AMD EPYC, Intel Xeon).", "r²SCAN bands in the DFT code (32 atoms): 19 s on 16 vCPUs (AMD EPYC)."]}